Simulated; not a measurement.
{"formula": "TaB2", "space_group": "P6/mmm", "property": "dilute substitutional solute", "of": {"solute": "Cr"}, "method": {"name": "r²SCAN supercell, relaxed in a fixed cell and corrected for its strain", "program": "dft", "known_error": "In pure non-magnetic metals, plain r²SCAN missed 22 measured heats of solution by 0.13 eV on average and up to 0.5, 32 changes of volume by 0.6 Å³ and up to 3.8, with transition metals' the worst, and 18 bindings with a vacancy by 0.07 eV and up to 0.2, and all three heats at saturation were 0.3 to 0.7 eV too high; no compound was checked."}, "notes": ["One atom of Cr took the place of one of Ta or B in a supercell of 81 atoms that repeats every 9.3 Å, and the atoms were relaxed in the fixed cell. Each of two unlike sites was calculated.", "No site between the atoms was calculated. Each relaxation kept its starting symmetry, so a lower form with less would have been missed. Zero-point motion and the entropy of vibrations are left out.", "The values leave out spin–orbit coupling."], "values": {"replaces": "Ta", "heat_of_solution_from_its_element_eV": -0.63, "chemical_potential_of_the_replaced_atom_for_that_heat_from_its_element_eV": -1.32, "heat_of_solution_at_saturation_eV": -0.24, "change_of_volume_Å3_per_solute_atom": -2.0, "solute_moment_μB": 2.7}, "structure": {"cell": {"a": 3.09, "c": 3.306}, "sites": [["Ta", "1a", 0, 0, 0], ["B", "2d", "1/3", "2/3", 0.5]], "relaxed_in": "r²SCAN", "starting_structure": "a measured one from the Crystallography Open Database"}, "ground_state": {"method": "r²SCAN", "program": "dft", "energy_above_hull_meV_per_atom": 65, "magnetic_order": "none"}, "notes_on_the_results": {"notes": ["Its heat of solution on Ta is −0.63 eV, counted from antiferromagnetic bcc Cr (space group Im-3m), so dissolving it gives off heat. That is for the growth of the host that favours the solute most, with a chemical potential, counted from the element at 0 K, of −1.32 eV for Ta, in equilibrium with solid Ta₅B₁₂ from our own calculations. It would be 2.62 eV on B, in the growth that favours each. At saturation the heat on Ta is −0.24 eV, with chemical potentials, counted from the elements at 0 K, of −0.39 eV for Cr and −1.32 eV for Ta, in equilibrium with solid Ta₅B₁₂ from our own calculations and solid CrB from the Materials Project. That heat depends on how stable solid Ta₅B₁₂ really is, for which only a predicted structure was used. With little or no cost even then, it may dissolve far beyond the dilute limit, or form a compound that isn't listed. The host lies 65 meV per atom above its competing phases, which set the chemical potentials. Its own atoms' are on average that much higher, and one element's may be several times that, which would shift the heats. r²SCAN puts the magnetic metal Cr too low in energy beside many of its compounds, so a heat that is counted from it may be some tenths of an eV too high, above all where the solute loses its moment.", "Relaxing moves the nearest atoms: 12 B by 0.03 Å inwards on average. By the cell's stress and the host's bulk modulus, each atom of Cr would shrink the crystal by 2.0 Å³, or 21% of a mean atom's volume. The Cr has a moment of 2.74 μB. A real solute's may fluctuate or be screened, which this calculation can't show, and its size and heat depend on it. The cell has a net moment of 3.22 μB, along the solute's."]}, "run_times": {"this_property": ["Choice of a supercell: 3 s on 16 vCPUs (AMD EPYC).", "r²SCAN single point, 3 runs (3 atoms, 7,938 k-points): 9 to 10 s each on 4 vCPUs, summing to 29 s.", "r²SCAN single point, 4 runs (81 atoms): from 38 s (3×3×3 k-mesh, spin-polarised) to 2.1 min (294 k-points, spin-polarised) on 16 vCPUs (AMD EPYC), summing to 5.7 min.", "r²SCAN relaxation in a fixed cell, 7 runs (81 atoms, 3×3×3 k-mesh): from 17 s (5 steps) to 80 s (spin-polarised, 5 steps) on 16 vCPUs (AMD EPYC), summing to 5.4 min.", "Together these used 3.0 vCPU-hours.", "Its runs, timed or not, include those on the perfect crystal, but not any shared ones behind its elements' energies and its competing phases."]}}